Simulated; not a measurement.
{"formula": "WMn2", "space_group": "P6_3/mmc", "property": "electric field gradients and quadrupole couplings", "method": {"name": "r²SCAN", "program": "dft", "known_error": "In our tests on 74 crystals, none a known magnet or with a U, 83 quadrupole couplings lay typically 10% from the measured ones, but small ones can be far off, and in four salts with nearly degenerate d orbitals Fe's Mössbauer splittings were mostly 1.6 to 3 times too large."}, "notes": ["The gradients are for atoms at rest. Vzz is the tensor's principal value of largest size. A coupling is the size of eQVzz/h, for the isotope's tabulated quadrupole moment Q (Stone, IAEA, INDC(NDS)-0833, 2021). A site's number counts its element's sites in the structure's order.", "Spin–orbit coupling is left out, which can move the gradients at and beside W. In our tests it moved some heavy elements' by next to nothing, and Bi's in Bi₂Se₃ by over half.", "We haven't compared a gradient at W with measurement, so the known error doesn't cover it.", "The remaining notes are on the crystal's structure and ground state.", "A non-collinear magnetic order, of which none was calculated, may be lower.", "r²SCAN can give a metal moments that are too large, or that the real one lacks, and can choose the wrong order."], "caution": "Some of these results are doubtful; see the notes after them.", "values": {"sites": {"W": {"Vzz_1e21_V_per_m2": 8.95, "asymmetry": 0.84}, "Mn1": {"Vzz_1e21_V_per_m2": -2.93, "asymmetry": 0.44, "Vzz_axis": "at 33° to its shortest bond (to Mn)", "isotope": "55Mn", "quadrupole_coupling_size_MHz": 23.4, "highest_NQR_line_MHz": 6.77}, "Mn2": {"Vzz_1e21_V_per_m2": -1.34, "asymmetry": 0.24, "Vzz_axis": "at right angles to c", "isotope": "55Mn", "quadrupole_coupling_size_MHz": 10.7, "highest_NQR_line_MHz": 3.18}}}, "structure": {"cell": {"a": 4.839, "c": 7.79}, "sites": [["W", "4f", "1/3", "2/3", 0.0711], ["Mn", "2a", 0, 0, 0], ["Mn", "6h", 0.8267, 0.6534, 0.25]], "relaxed_in": "r²SCAN", "starting_structure": "a calculated one from the Open Quantum Materials Database"}, "ground_state": {"method": "r²SCAN", "program": "dft", "energy_above_hull_meV_per_atom": 104, "magnetic_order": "antiferromagnetic"}, "notes_on_the_results": {"notes": ["By Löwdin's projections, Mn1's d orbitals hold 5.76 electrons, and dxy + dx²−y² − (dxz + dyz)/2 − dz² is −0.10, with z along the axis of Vzz; Mn2's d orbitals hold 5.74 electrons, and dxy + dx²−y² − (dxz + dyz)/2 − dz² is −0.13, with z along the axis of Vzz. These counts move charge from anions to cations, so they compare only between sites with like neighbours, and to about 0.03 electron. A positive imbalance makes Vzz more positive, but uneven p orbitals, which aren't counted, often outweigh it.", "At W, a coarser mesh of k-points may change the gradient by up to a quarter, or by 0.04 × 10²¹ V/m² where it is small.", "The gradients are those of the magnetic state, whose order, uneven filling of the orbitals or slight distortion can give a site a gradient or an asymmetry that the structure's symmetry forbids. Where it makes a site's atoms differ, the largest is given. Vzz runs from −1.34 to −1.16 at Mn2. An NQR line leaves out the hyperfine field of that order, which would split it.", "Where the asymmetry is near 1, Vzz's sign and axis say little.", "The remaining notes are on the crystal's structure and ground state.", "In its magnetic order, a distortion shifts atoms by up to 0.04 Å, which is averaged out in the structure that is given."]}, "run_times": {"this_property": ["r²SCAN single point with electric field gradients, 2 runs (24 atoms, spin-polarised): 63 s (300 k-points) and 1.9 min (600 k-points) on 16 vCPUs (AMD EPYC).", "r²SCAN single point (24 atoms, 300 k-points, spin-polarised): 78 s on 16 vCPUs (AMD EPYC).", "Together these used 67 vCPU-minutes."]}}